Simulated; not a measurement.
{"formula": "MgMoO4·H2O", "space_group": "P-1", "property": "point defect", "of": {"defect": "N on O's site", "site": ["O", "2i", 0.4085, 0.0295, 0.2173]}, "method": {"name": "HSE06 supercell at one k-point, with the atoms held where r²SCAN left them after a search in PBEsol, and corrected for its size", "program": "VASP 6.6.1, with our DFT code for the band gap and the permittivities, and pydefect 0.10.1 for the correction"}, "notes": ["Only the nearest neighbours are listed, so longer bonds may be left out.", "In such a compound of Mo, HSE06's gap may be too wide as well as too narrow, and the levels' depths err with it.", "The remaining notes are on the crystal's structure and ground state.", "In a wide-gap oxide of Ti, V, Nb, Ta, Mo or W, the gap in r²SCAN is typically 0 to 15% below the measured edge of absorption, by our tests."], "caution": "Some of these results are doubtful; see the notes after them.", "structure": {"cell": {"a": 5.656, "b": 5.832, "c": 6.889, "alpha": 100.8, "beta": 95.12, "gamma": 106.34}, "sites": [["Mg", "2i", 0.1405, 0.2092, 0.1937], ["Mo", "2i", 0.2449, 0.3787, 0.7489], ["O", "2i", 0.1202, 0.1386, 0.8758], ["O", "2i", 0.1428, 0.2687, 0.4944], ["O", "2i", 0.1425, 0.6342, 0.8303], ["O", "2i", 0.4085, 0.0295, 0.2173], ["O", "2i", 0.4243, 0.5292, 0.2066], ["H", "2i", 0.3691, 0.8525, 0.1895], ["H", "2i", 0.424, 0.9057, 0.8126]], "relaxed_in": "r²SCAN", "starting_structure": "a measured one from the Crystallography Open Database"}, "values": {"host_band_gap_eV": 5.69, "stable_charges": [1, -1], "transition_levels": [{"charges": "+1/-1", "above_valence_band_eV": 3.01, "below_conduction_band_eV": 2.69}]}, "ground_state": {"method": "r²SCAN", "program": "our DFT code", "energy_above_hull_meV_per_atom": 0, "magnetic_order": "none"}, "notes_on_the_results": {"notes": ["Charges from +1 to −1 were calculated, in a supercell of 90 atoms whose images lie 9.8 Å apart. There, at one mean-value k-point, away from Γ, VASP relaxed twelve defect structures with PBEsol, and then, with r²SCAN, the best at each charge that the defect held. A relaxation stops, often at its first step in the second functional, once it is predicted to gain under 4 meV more in the first or 8 meV in the second, and that gain is counted. One that runs out of steps may have up to 50 meV left. The size correction (after Kumagai and Oba) uses a static permittivity of 5.4 to 7.4 by axis. Of three sites it is on the one that is lowest at a charge of −1, by 0.41 and 0.56 eV in PBEsol. Its other charges were started only there, and on another site its levels may differ. Of the five sites that O has, only three were calculated.", "VASP then ran HSE06 on three of the defect's structures and on the perfect cell, with the atoms held. Those are the states that were stable in r²SCAN or might become so, and the hybrid hasn't tested any other charge. The valence-band top is the perfect cell's highest level, moved by r²SCAN's step from its k-point to the true top, and the gap of 5.7 eV is HSE06's by our DFT code.", "As the Fermi level rises through the gap, the defect's charge goes from +1 to −1. (+1/−1) lies 3.01 eV above the valence-band top and 2.69 eV below the conduction-band bottom. It takes more than one electron at once (negative U), and there the charge 0 lies 0.75 eV higher.", "Counting from the valence-band top, the study from r²SCAN's energies, in the same gap, has (+1/−1) at 2.84 eV.", "At a charge of −1, it has 3 H at 1.02 to 1.05 Å, where O had 2 H at 0.97 Å, and lies 0.3 Å off the site, and one H atom has moved 1.5 Å towards the defect's site. At a charge of +1, it has 2 H at 1.03 Å, where O had 2 H at 0.97 Å, and lies 1.6 Å off the site, and one H atom has moved 2.5 Å off its site.", "At a charge of +1, HSE06 leaves a force of 0.9 eV/Å, net of any in the perfect cell, on an atom, so that state might gain up to some tenths of an eV by relaxing."], "on_the_method": {"known_error": "Only two deep acceptors' levels were checked, which were 0.06 and 0.13 eV deeper than measured."}}, "run_times": {"this_property": ["Our DFT code, r²SCAN single point (18 atoms, 48 k-points): 9 s on 4 vCPUs (AMD EPYC).", "Our DFT code, HSE06 single point with band energies (18 atoms, 30 k-points, bands at 4 k-points): 66 s on 16 vCPUs (AMD EPYC).", "Our DFT code, r²SCAN single point with band energies (18 atoms, 100 k-points, bands at 4 k-points): 9 s on 16 vCPUs (AMD EPYC).", "Our DFT code, r²SCAN DFPT Γ-point phonons, permittivity and Born charges with their ground state (18 atoms, 48 k-points, further k-points of its own for the field's response): 34 s on 16 vCPUs (AMD EPYC).", "pydefect, finite-size charge corrections, 13 runs: 2 to 3 s each on 4 vCPUs (AMD EPYC), summing to 29 s.", "Its runs, timed or not, include those on the perfect crystal, and the semilocal search for the defect's structures."]}}